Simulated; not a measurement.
{"what": "the Si 2p XPS line at a defect", "defect": "a vacancy of Si", "place": "4.6 Å into the Si from interface 1, the upper (001) face of Si under HfO₂", "stack": "HfO₂ on Si(001)", "series": ["XPS lines: the Si vacancy in a stack of HfO₂ on Si(001), by its depth at interface 1, the upper (001) face of Si under HfO₂"], "model": "The clean cell has 237 atoms and is 10.9 × 10.9 Å in the plane. It repeats 17 Å of Si and 14 Å of amorphous HfO₂, with no vacuum. The cell is a periodic stack of 17 Å of Si(001), at its own r²SCAN lattice in the plane, and 14 Å of amorphous HfO₂, of about 10.0 g/cm³. The channel's two faces have 24 Si–O and 4 Si–H bonds, and 2 Si–Si between their own atoms. The film has just enough oxygen to close every shell. The learned potentials NEP89 and PET-MAD melted the film and cooled it over about 160 ps, with restraints that kept the faces' chosen bonds, the layers and a small dipole, and kept it from crystallising. It was chosen from several such quenches for a clean gap and a weak field in the channel, in r²SCAN. r²SCAN made and undid 24 defects in it, to let it settle, and relaxed its atoms and its period. A real interface has many local structures, and this is only one model.", "method": "XPS binding energies by ΔSCF in VASP 6.6.1, with plane waves to 420 eV and PAW potentials, in the screened hybrid HSE06, the meta-GGA r²SCAN and the GGA PBEsol, each self-consistent. A binding energy is the total energy with one core electron taken from one atom, less the ground state's, with the atoms held. The valence electrons relax about the hole. The hole is spherical and has no spin, and the other core electrons are frozen, so there are no multiplets, spin–orbit splittings, satellites or widths. The structures were relaxed beforehand in our DFT code's HSE06. The runs have the one k-point (¼, ¼, ¼). The electron leaves the cell, and the hole's periodic images are removed by this study's own solution of Komsa and Pasquarello's model, with the layers' calculated optical permittivities. That leaves a lone hole at its nearest interface, with the thick layer on each side going on for ever, and with any layer of under 8.5 Å between them as it is. No layer has free carriers. The defect has the lowest form that a search found near its site, from starts that were built by rule or proposed by learned potentials. It's named as it was built, and its bonds show what it became. Only a few of the added and near atoms have a hole. Most near ones were picked for a bond to an added atom or for the largest change of their potential in our DFT code, so they aren't typical. Each charge has the spin that a search for lower electronic states found in our DFT code, and keeps it with the hole. Of the charges that stayed at the defect, those given are up to three that HSE06 has lowest as the Fermi level crosses the gap of Si, with the one at its top, and the neutral one of a bare O vacancy. None under −4 was tried, and those over +4 only for some impurities and added protons. The defect's own images are removed by that model too, with static permittivities, and its cell is lined up with the clean stack at the far atoms. The PAW files are H, Hf_sv_GW, O and Si_GW. VASP's warning from BRMIX comes once, as a charged cell's run starts from neutral atoms' densities, and is harmless there. Where mixing didn't settle, a run went on by direct minimisation, and any error from FEXCP is that first try's.", "known_errors": "Against measurements, this study's HSE06 values (r²SCAN's at metals) were off on average by 0.32 eV (28.4%) in 55 shifts of atoms at interfaces or defects (with the right sign in 50 of the 51 of 0.3 eV or more), 0.33 eV (12.1%) in 16 shifts between layers (with the right sign in 16 of the 16 of 0.3 eV or more) and 0.42 eV (42% of a typical shift of 1 eV) in 38 lines counted from another element's or from a metal's Fermi level. Our marks are 25% with nine right signs in ten for each of the first two groups, and 0.5 eV for the third. By those, the first misses. Without GeO₂'s values, whose miss led us to change Ge's PAW file, the first group was 0.29 eV (26.6%) off, and the first misses. 49 more measured values have no calculated one. A measured peak's assignment to a bonding is itself often inferred, and some were measured on another shell, as Ga's and Ge's 3d. Of the shifts in the first two groups, Si's 36 were 0.20 eV (10.8%) off. As a test of the frozen core, HSE06's shifts between gas molecules were set against all-electron ΔSCF in PySCF: Si 2p was, on average over 5 shifts, 0.26 eV (12%) too large. In r²SCAN, a cell of twice the area moved six shifts in three clean stacks by up to 0.04 eV (4% of a shift of 1 eV), and a 4 × 4 mesh of k-points by up to 0.01. A shift between two layers includes this model's interface dipole. Its error can only be judged from the band offsets, which have the functional's own error too. In our DFT code's HSE06 its barrier for holes from Si into amorphous HfO₂, as a mean over its interfaces, is 0.20 eV (8%) under the median of 6 laboratories' measurements, which span 0.6 eV. Over this study's defects the size checks average 0.02, 0.03 and 0.07 eV at charges 0, ±1 and ±2 (about 9, 3 and 6% of the initial-state changes), though far-reaching forms have none. At ±3 and ±4, where few have one, the correction for the defect's images averages 0.4 eV (25%). No higher charge has one, so those are the least sure. ", "notes": ["With the defect in charge 0, the defect has rebonded, and left the site at which it was built; Si86 lies 1.9 Å from its own site in the clean stack; Si86 has moved onto the site of Si77.", "With the defect in charge −1, a neighbouring Si has moved into the vacant site; Si86 lies 1.6 Å from its own site in the clean stack; Si86 has moved onto the site of Si77.", "An unpaired electron splits the lines of the atoms that it lies on, and the values are of the mean.", "No value is given where it wasn't run, as r²SCAN's hole had drawn electrons into an empty level. That is so in HSE06 for Si80 in charge −1.", "No value is given where the hole pulls an empty level under the filled ones, and draws electrons into it, which sudden photoemission need not do. That is so in r²SCAN and PBEsol for Si80 in charge −1."], "conventions": "A shift is positive where the binding energy is higher, and counts from a layer's mean line in the clean stack: Si 2p from that of the Si. A mean line is that of the layer's regular inner atoms, with their mean initial state and the mean screening of up to three of them. A shift's initial-state part is that of the core's Kohn–Sham level in the ground state, and its final-state part is the rest, which comes from how the hole is screened. Each binding energy is calculated as a difference from the same line in a gas, and put on an absolute scale by the measured Si 2p at 107.3 eV in SiH₄ (as given in Ozaki, arXiv:1607.05544, 2016). A shift uses no measured value. The valence edge of Si is its bulk's, at the layer's middle in the clean stack, in each functional's own bands, and a crystal's includes spin–orbit coupling. Its distance from this cell's last filled level is our DFT code's, with r²SCAN's for PBEsol. A measurement from the Fermi level is higher by that level's height over the edge. An IAO charge is an atom's charge in our DFT code's intrinsic atomic orbitals, in HSE06, without the hole. Atoms keep their numbers in the clean stack. A depth counts from the plane that divides two layers, which an interface's own atoms can lie on either side of. Interface 1 is the upper (001) face of Si under HfO₂. Interface 2 is the lower (001) face of Si under HfO₂. Added atoms follow the last. A change is an atom's binding energy with the defect, less its own in the clean stack. Places in Å count from the defect's centre, with z across the layers. A size check is what a cell of twice the area, relaxed again, would add to a line's initial-state part, going by the potential at that atom in our DFT code's HSE06. The values don't include it.", "mean_lines_of_the_clean_stack": [{"line": "Si 2p", "layer": "Si", "inner_atoms": 72, "of_which_a_hole_counts_in_the_mean": 1, "shift_eV": "the zero", "Si 2p binding energy from the valence edge of Si, eV": {"HSE06": 99.17, "r²SCAN": 99.31, "PBEsol": 99.63}, "standard_deviation_of_their_initial_state_shifts_in_PBEsol_eV": 0.08, "slope_of_the_layer's_initial_state_shifts_along_z_in_PBEsol_eV_per_nm": 0.1, "part of the line that is screening by the other layers, in the continuum model, eV": 0.02}], "the_same_atoms_in_the_clean_stack": [{"atom": "Si86", "place": "3.4 Å into the Si from interface 1", "bonds_angstrom": {"Si77": 2.298, "Si95": 2.303, "Si94": 2.327, "Si80": 2.329}, "iao_charge": -0.01, "Si 2p shift, eV": {"HSE06": -0.16, "r²SCAN": -0.15, "PBEsol": -0.15}, "parts_of_PBEsol's_shift_eV": {"initial_state": -0.21, "final_state": 0.06}}, {"atom": "Si80", "place": "4.7 Å into the Si from interface 1", "bonds_angstrom": {"Si86": 2.329, "Si65": 2.334, "Si72": 2.335, "Si83": 2.338}, "iao_charge": -0.01, "Si 2p shift, eV": {"HSE06": -0.06, "r²SCAN": -0.07, "PBEsol": -0.07}, "parts_of_PBEsol's_shift_eV": {"initial_state": -0.1, "final_state": 0.03}}], "with_the_defect": [{"charge": "0", "net_spin_moment_mu_B": 0, "Fermi levels at which our DFT code's HSE06 has it lowest of the charges that stayed at the defect, in eV over the valence edge of Si where that layer comes nearest, in a gap of 1.13 eV": [0.0, 0.98], "place": "4.6 Å into the Si from interface 1", "new_bonds_angstrom": {"Si69–Si86": 2.34, "Si70–Si86": 2.51, "Si85–Si86": 2.37}, "broken_bonds_angstrom": {"Si80–Si86": 3.56, "Si86–Si94": 3.22, "O123–Hf211": 3.01}, "atoms_with_a_hole": [{"atom": "Si86", "which": "0.6 Å from the defect's centre", "place": "4.2 Å into the Si from interface 1", "bonds_angstrom": {"Si69": 2.343, "Si85": 2.373, "Si70": 2.513, "Si95": 2.619}, "iao_charge": 0.02, "Si 2p shift, eV": {"HSE06": 0.43, "r²SCAN": 0.36, "PBEsol": 0.34}, "parts_of_PBEsol's_shift_eV": {"initial_state": 0.53, "final_state": -0.19}, "change_eV": {"HSE06": 0.59, "r²SCAN": 0.51, "PBEsol": 0.49}, "parts_of_PBEsol's_change_eV": {"initial_state": 0.75, "final_state": -0.26}, "size_check_eV": -0.03}, {"atom": "Si80", "which": "3.8 Å from the defect's centre", "place": "4.3 Å into the Si from interface 1", "bonds_angstrom": {"Si65": 2.333, "Si83": 2.351, "Si72": 2.474}, "bond_angles_degrees": [98, 106, 107], "iao_charge": 0.03, "Si 2p shift, eV": {"HSE06": 0.41, "r²SCAN": 0.32, "PBEsol": 0.3}, "parts_of_PBEsol's_shift_eV": {"initial_state": 0.51, "final_state": -0.21}, "change_eV": {"HSE06": 0.47, "r²SCAN": 0.39, "PBEsol": 0.37}, "parts_of_PBEsol's_change_eV": {"initial_state": 0.61, "final_state": -0.24}, "size_check_eV": -0.02}], "near_atoms_angstrom": {"Si86": [-0.04, -0.44, 0.44], "Si70": [1.41, 1.05, -0.97], "Si69": [-1.37, -1.51, -1.16], "Si85": [-1.33, 1.21, 1.56], "Si95": [0.05, -2.41, 2.16], "Si94": [2.69, -0.56, 2.14], "Si61": [0.13, 2.51, -2.43], "Si58": [-2.64, -0.11, -2.55], "Si74": [-2.6, 2.6, 0.14], "Si62": [2.8, -0.11, -2.48], "Si63": [0.06, -2.82, -2.49], "Si78": [2.8, 2.55, 0.24], "Si80": [2.86, -2.51, 0.34], "Si93": [0.09, 2.5, 2.95], "Si102": [1.22, 0.58, 3.75], "Si76": [-2.74, -2.89, 0.18], "Si90": [-2.68, -0.08, 2.99]}, "PBEsol's initial-state changes of the near atoms' lines, with no hole, eV": {"Si86 2p": 0.75, "Si70 2p": 0.26, "Si69 2p": -0.14, "Si85 2p": -0.08, "Si95 2p": 0.55, "Si94 2p": 0.43, "Si61 2p": 0.18, "Si58 2p": -0.06, "Si74 2p": -0.01, "Si62 2p": -0.05, "Si63 2p": -0.06, "Si78 2p": -0.1, "Si80 2p": 0.61, "Si93 2p": 0.04, "Si102 2p": 0.16, "Si76 2p": -0.17, "Si90 2p": -0.11}}, {"charge": "−1", "net_spin_moment_mu_B": 1, "hirshfeld_spins_in_dft's_HSE06": {"Si80": 0.41}, "Fermi levels at which our DFT code's HSE06 has it lowest of the charges that stayed at the defect, in eV over the valence edge of Si where that layer comes nearest, in a gap of 1.13 eV": [0.98, 1.13], "place": "4.6 Å into the Si from interface 1", "new_bonds_angstrom": {"Si69–Si86": 2.44, "Si70–Si86": 2.5, "Si85–Si86": 2.41}, "broken_bonds_angstrom": {"Si80–Si86": 3.55, "Si86–Si94": 2.81, "O123–Hf211": 3.06}, "atoms_with_a_hole": [{"atom": "Si86", "which": "0.8 Å from the defect's centre", "place": "4.0 Å into the Si from interface 1", "bonds_angstrom": {"Si85": 2.406, "Si69": 2.441, "Si70": 2.498, "Si95": 2.544}, "iao_charge": 0.07, "Si 2p shift, eV": {"HSE06": 0.3, "r²SCAN": 0.22, "PBEsol": 0.22}, "parts_of_PBEsol's_shift_eV": {"initial_state": 0.4, "final_state": -0.18}, "change_eV": {"HSE06": 0.46, "r²SCAN": 0.38, "PBEsol": 0.37}, "parts_of_PBEsol's_change_eV": {"initial_state": 0.61, "final_state": -0.24}, "size_check_eV": -0.04}, {"atom": "Si80", "which": "4.0 Å from the defect's centre", "place": "4.5 Å into the Si from interface 1", "bonds_angstrom": {"Si83": 2.309, "Si65": 2.331, "Si72": 2.334}, "bond_angles_degrees": [107, 108, 115], "iao_charge": -0.06, "size_check_eV": -0.05}], "near_atoms_angstrom": {"Si86": [0.26, -0.44, 0.6], "Si70": [1.45, 1.09, -0.98], "Si69": [-1.23, -1.47, -1.04], "Si85": [-1.22, 1.17, 1.59], "Si95": [0.09, -2.41, 2.2], "Si94": [2.45, -0.18, 2.34], "Si61": [0.15, 2.5, -2.45], "Si58": [-2.58, -0.15, -2.48], "Si74": [-2.55, 2.52, 0.16], "Si62": [2.81, -0.11, -2.48], "Si63": [0.06, -2.84, -2.49], "Si78": [2.82, 2.59, 0.24], "Si76": [-2.69, -2.86, 0.2], "Si93": [0.03, 2.6, 3.02], "Si90": [-2.66, -0.07, 2.99], "Si80": [2.82, -2.85, 0.08], "Si53": [-1.24, 1.22, -3.86]}, "PBEsol's initial-state changes of the near atoms' lines, with no hole, eV": {"Si86 2p": 0.61, "Si70 2p": -0.15, "Si69 2p": -0.35, "Si85 2p": -0.29, "Si95 2p": 0.1, "Si94 2p": -0.39, "Si61 2p": -0.08, "Si58 2p": -0.19, "Si74 2p": -0.17, "Si62 2p": -0.27, "Si63 2p": -0.27, "Si78 2p": -0.36, "Si76 2p": -0.39, "Si93 2p": -0.36, "Si90 2p": -0.33, "Si80 2p": -0.18, "Si53 2p": -0.22}}], "agreement_of_the_functionals_on_the_changes": {"margin": 0.1, "all methods": {"on_each_atom's_sign": {"agree": 3, "disagree": 0}, "on_each_pair's_order": {"agree": 2, "disagree": 0, "too_close_to_tell": 1}}, "r²SCAN against HSE06": {"on_each_atom's_sign": {"agree": 3, "disagree": 0}, "on_each_pair's_order": {"agree": 2, "disagree": 0, "too_close_to_tell": 1}, "mean_difference": -0.08, "mean_absolute_difference_as_percent_of_the_mean_size": 15.8, "mean_absolute_difference_in_changes_between_atoms_as_percent_of_their_mean_size": null}, "PBEsol against HSE06": {"on_each_atom's_sign": {"agree": 3, "disagree": 0}, "on_each_pair's_order": {"agree": 2, "disagree": 0, "too_close_to_tell": 1}, "mean_difference": -0.0967, "mean_absolute_difference_as_percent_of_the_mean_size": 19.1, "mean_absolute_difference_in_changes_between_atoms_as_percent_of_their_mean_size": null}}, "median minutes for one hole on 32 CPUs, with each functional starting from the last one's orbitals": {"PBEsol": 10.2, "r²SCAN": 7.4, "HSE06": 40.4}, "run_times": ["single points of the ground state in VASP, in PBEsol, then r²SCAN, then HSE06, 3 runs (236 to 237 atoms): 2,932 to 8,546 s each on 32 vCPUs (AMD EPYC).", "single points with a core hole in VASP, in PBEsol, then r²SCAN, then HSE06, 6 runs (236 to 237 atoms): 2,388 to 5,849 s each on 32 vCPUs (AMD EPYC, Intel Xeon).", "single points with a core hole in VASP, in PBEsol, then r²SCAN (236 atoms): 1,137 s on 32 vCPUs (AMD EPYC)."]}